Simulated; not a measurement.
{"formula": "ScCoNiZn", "space_group": "F-43m", "property": "magnetic ground state among collinear orders", "method": {"name": "r²SCAN", "program": "dft", "known_error": "On metals of V to Ni other than oxides and halides in our tests, it told rightly whether a magnet has a net moment or is an antiferromagnet in 82 of 96, made strong magnets' net moments 14% too large on average, and gave moments to 13 of 22 that have no magnetic order. Its competing phases and elements may have used any of our builds. Put on one zero, their energies agreed within 0.13 meV per atom in nine of ten, but about one magnetic run in fifty ended in another state."}, "notes": ["The moments are spins alone, and a site's is that within a sphere whose radius is about 0.4 of its atom's shortest bond.", "r²SCAN puts the magnetic metals Cr, Fe and Co too low in energy beside many of their compounds, so one that has been made can seem unstable, most of all where that element is among its competing phases.", "Plain r²SCAN's moments in the antiferromagnetic metals that we tested were about right where the measured ones are large, but 1 to 2 μB too high where those are about 2 μB or less. Plain r²SCAN also gives moments, small or large, to many metals that have no magnetic order."], "caution": "Some of these results are doubtful; see the notes after them.", "values": {"magnetic_order": "antiferromagnetic", "kind_of_order_is_decided_in_this_method": true, "net_moment_μB_per_formula_unit": 0.0, "site_moments_μB": {"Co": [1.24, -1.24], "Ni": [0.29, -0.29]}, "list_of_orders": [{"order": "the ground state's order (spins opposed in 2/3 of the Co–Co pairs at 4.23 Å and none at 5.98 Å)", "energy_meV_per_magnetic_atom": -67}, {"order": "spins opposed in 2/3 of the Co–Co pairs at 4.23 Å and 1/3 at 5.98 Å", "energy_meV_per_magnetic_atom": -67}, {"order": "parallel spins", "energy_meV_per_magnetic_atom": 0}, {"order": "spins opposed in half of the Co–Co pairs at 4.23 Å and all at 5.98 Å", "energy_meV_per_magnetic_atom": 9.1}]}, "structure": {"cell": {"a": 5.986}, "sites": [["Sc", "4a", 0, 0, 0], ["Co", "4c", 0.25, 0.25, 0.25], ["Ni", "4d", 0.75, 0.75, 0.75], ["Zn", "4b", 0.5, 0.5, 0.5]], "relaxed_in": "r²SCAN", "starting_structure": "a calculated one from the Open Quantum Materials Database"}, "ground_state": {"method": "r²SCAN", "program": "dft", "energy_above_hull_meV_per_atom": 82}, "notes_on_the_results": {"notes": ["By their coarse meshes of k-points, the list's energies can be several meV off.", "Spins are opposed in 2/3 of the Co–Co pairs at 4.23 Å and in none at 5.99 Å. The spins form alternating (100) layers, 3.0 Å apart.", "This is the lowest state found from five collinear starts. The list's distances and energies, per Co, are from rougher runs with fewer k-points, on the structure relaxed from parallel spins. With the two compared states relaxed and with the full k-points, this state lies 75 meV per Co below parallel spins. The list leaves out the state without moments, which lies at +66.", "In its magnetic order, a distortion strains the crystal by up to 1.8%, which is averaged out in the structure that is given."]}}